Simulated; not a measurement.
{"formula": "SrZn4Sn3", "space_group": "P4/mmm", "property": "electric field gradients and quadrupole couplings", "method": {"name": "r²SCAN", "program": "dft", "known_error": "In our tests on 74 crystals, 83 quadrupole couplings of various elements lay typically 10% from the measured ones, and within 25% four times in five, though small ones can be far off."}, "notes": ["The gradients are for atoms at rest. Vzz is the tensor's principal value of largest size. A coupling is the size of eQVzz/h, for the isotope's tabulated quadrupole moment Q (Stone, IAEA, INDC(NDS)-0833, 2021). A site's number counts its element's sites in the structure's order.", "Spin–orbit coupling is left out, which can move the gradients at and beside Sn. In our tests it moved some heavy elements' by next to nothing, and Bi's in Bi₂Se₃ by over half.", "The remaining notes are on the crystal's structure and ground state.", "r²SCAN puts grey tin, the reference for Sn, about 0.1 eV per atom too far below white tin, the metal (against the real difference in Mehl et al., arXiv:2010.07168). So a metal's formation energy can be about 0.1 eV too high for each Sn atom, as our fit to measured intermetallics also finds, with a wide scatter. That changes its energy above the hull only where elemental Sn is a competing phase."], "caution": "Some of these results are doubtful; see the notes after them.", "structure": {"cell": {"a": 4.814, "c": 8.091}, "sites": [["Sr", "1a", 0, 0, 0], ["Zn", "4i", 0, 0.5, 0.3311], ["Sn", "1b", 0, 0, 0.5], ["Sn", "2h", 0.5, 0.5, 0.1747]], "relaxed_in": "r²SCAN", "starting_structure": "a guess, made by putting other elements into a known structure and scaling its cell"}, "values": {"sites": {"Sr": {"Vzz_1e21_V_per_m2": 0.36, "asymmetry": 0.0, "isotope": "87Sr", "quadrupole_coupling_size_MHz": 2.66, "highest_NQR_line_MHz": 0.443}, "Zn": {"Vzz_1e21_V_per_m2": -2.08, "asymmetry": 0.44, "Vzz_axis": "along c (towards a neighbouring Zn)", "isotope": "67Zn", "quadrupole_coupling_size_MHz": 6.14, "highest_NQR_line_MHz": 1.78}, "Sn1": {"Vzz_1e21_V_per_m2": -5.03, "asymmetry": 0.0}, "Sn2": {"Vzz_1e21_V_per_m2": 7.17, "asymmetry": 0.0}}}, "ground_state": {"method": "r²SCAN", "program": "dft", "energy_above_hull_meV_per_atom": 86, "magnetic_order": "none"}, "notes_on_the_results": {"notes": ["At Sr, Sn1 and Sn2, a coarser mesh of k-points may change the gradient by up to a quarter, or by 0.04 × 10²¹ V/m² where it is small."]}, "run_times": {"this_property": ["r²SCAN single point with electric field gradients (8 atoms, 2,016 k-points): 12 s on 16 vCPUs (AMD EPYC).", "r²SCAN single point with electric field gradients (8 atoms, 968 k-points): 19 s on 4 vCPUs (AMD EPYC).", "Together these used 4.5 vCPU-minutes."]}}